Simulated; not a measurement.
{"property": "adsorption energy", "adsorbate": "Ru(dmbd)(CO)3", "adsorbate_name": "tricarbonyl(2,3-dimethylbutadiene)ruthenium", "adsorbate_formula": "C9H10O3Ru", "surface": "bare θ-TaN(0001), ending in Ta", "series": ["Adsorption of compounds of Ru on bare θ-TaN(0001), ending in Ta, changing the ligands"], "definition": "The energy of the slab with one adsorbate, less those of the relaxed clean slab and the free adsorbate, so that a negative one means binding. It has no zero-point, thermal or spin–orbit term.", "method": "Plane-wave PAW DFT, with a dipole correction and Gaussian smearing of 0.2 eV, extrapolated to none. r²SCAN+rVV10 relaxed the slabs at a cutoff of 570 eV with a shifted 2×2 mesh, and their energies are single points with a shifted 3×3 mesh. rev-vdW-DF2 and vdW-DF2 each relaxed the lowest structure and its references again, with no search of its own (so a looser form may be lower in it) and with the slab scaled to its own lattice, at 510 eV (570 for vdW-DF2). The free adsorbate is in a box, at Γ with 0.01 eV of smearing, relaxed from a conformer that the learned potential OrbMol chose. The DFT code's cutoffs are the middle of a smooth edge, and its single points have its search for lower electronic states. The slab's runs have no spin, and that with the adsorbate was tested for a magnetic state.", "slab": "The slab was cut from the bulk crystal, with 7 atomic layers, and Ta outermost on both sides. The lowest 3 are held at the bulk's places. Its cell has 48 Ta and 36 N, and one adsorbate on one side, which is 1.12 per nm².", "search": "The learned potential PET-MAD with D3 and another learned potential proposed poses from 240 starts and 48 further moves. DFT took a few steps in 14 trials, and went on to relax 3. The search was for the whole molecule, and didn't look for its reactions, whose products may lie much lower. A further search with PET-MAD, from 80 more starts, let the molecule's ligands slip on its metal, and DFT's trials include its best whole poses. Starts were put in contact, so a barrier may lie between the gas and a structure here.", "known_errors": "Against 5 measured energies of small molecules on RuO₂, IrO₂ and TiN, r²SCAN+rVV10 failed our check. It missed them by 0.47 eV on average (41% of their mean), mostly binding too strongly. The other methods' errors in the energies were 31% in rev-vdW-DF2, 17% in vdW-DF2 and 36% in RPBE. None of those adsorbates had Ru. Against the RPA on its own structures, on Cu, Ru, Mo and TiN, r²SCAN+rVV10 bound molecules more strongly by 0.42 eV on average (44%, in 38 cases), and atoms and radicals by 0.45 eV (12%, in 17). rev-vdW-DF2 did so by 21% and 13%. In 70 random cases, two searches that were at least as thorough as this one differed by over 0.05 eV in five (by up to 1.2 eV, or about 50%), and in a sixth only one of them found a minimum with the molecule whole. So a lower structure is missed in a few per cent or more. In 25 cases, 1.3 to 2 times the area moved the energy by 0.02 eV on average (1%), and 0.19 at most. On ten metallic faces two more held layers moved CO's and O's energies by 0.06 eV on average (2%), and by 0.13 at most.", "notes": ["θ-TaN has the structure of WC, and isn't the usual hexagonal phase, ε. Barrier films are mostly cubic or amorphous.", "The energies here count from a higher, metastable form."], "adsorption_energy_eV": {"r²SCAN+rVV10": -8.23, "rev-vdW-DF2": -7.23, "vdW-DF2": null}, "why_null": {"vdW-DF2": "It didn't keep this form in that functional. It is split into C9H10O2Ru (bonded to the surface's Ta) and O (bonded to the surface's Ta). Within the adsorbate 1 C–O bond opened."}, "agreement": "The 2 functionals agree on the sign. They span 1.00 eV, or 12% of r²SCAN+rVV10's value.", "log10_of_the_desorption_rate_per_s": {"about": "Only an estimate, which takes the binding energy for the barrier. Its prefactor of 1e16 per second is assumed, and could be off by two or three powers of ten. Each 0.1 eV of error in the energy is about another, and r²SCAN+rVV10 mostly binds too strongly, so the true rate is probably higher, and may lie outside the range. A reaction may come first.", "150 °C": {"r²SCAN+rVV10": -82, "range_over_the_functionals": [-82, -70]}, "300 °C": {"r²SCAN+rVV10": -56, "range_over_the_functionals": [-56, -48]}}, "in_r²SCAN+rVV10": {"geometry": {"about": "A bond here is a distance within 0.4 Å of the sum of two covalent radii, or 0.3 Å with H.", "binding": "3 of its C are each bonded to 3 Ta of the surface; 1 of its O is bonded to 1 Ta of the surface; 2 of its O are each bonded to 3 Ta of the surface.", "bonds_to_the_surface": {"adsorbate C (which had bonds to 1 O and 1 Ru) to surface Ta (which had 3 N among its neighbours)": {"ang": [2.14, 2.17, 2.19, 2.21, 2.22, 2.22, 2.24, 2.25, 2.7], "bond_index_ICOBI": [0.75, 0.51, 0.51, 0.66, 0.63, 0.39, 0.38, 0.39, 0.2]}, "adsorbate O (which had bonds to 1 C) to surface Ta (which had 3 N among its neighbours)": {"ang": [2.14, 2.14, 2.17, 2.21, 2.21, 2.24, 2.27], "bond_index_ICOBI": [0.45, 0.38, 0.35, 0.36, 0.35, 0.3, 0.32]}}, "height_of_its_lowest_O_over_the_outermost_Ta_ang": 1.36, "its_most_changed_bonds_free_and_adsorbed_ang": {"C–O": [[1.144, 1.456], [1.146, 1.427], [1.147, 1.278]], "Ru–C": [[1.91, 2.088], [1.911, 2.021], [1.914, 2.018], [2.213, 2.244]]}, "largest_move_in_the_slab_but_for_H_ang": {"Ta": 0.12}, "shortest_distance_to_its_periodic_images_ang": 4.76}, "parts_of_the_energy_eV": {"straining_the_slab": 0.49, "straining_the_adsorbate": 8.2, "between_its_periodic_images_without_the_slab": 0.05, "joining_the_two_in_those_shapes": -16.97}, "rVV10's_term_within_the_whole_eV": -1.17, "bader_charges_e": {"net_on_the_adsorbate's_atoms": -4.36, "at_its_closest_bonds_before_and_after": {"adsorbate O (which had bonds to 1 C)": [-1.2, -1.21], "adsorbate C (which had bonds to 1 O and 1 Ru)": [0.99, -0.09], "surface Ta (which had 3 N among its neighbours)": [0.79, 1.55]}}, "dipole_of_the_free_adsorbate_debye": 3.46, "work_function_clean_and_covered_eV": [5.23, 3.84], "d_band_centre_of_the_clean_site_from_the_fermi_level_eV": {"Ta": 1.42}, "other_relaxed_structures": [{"binding": "Its Ru is bonded to 1 Ta of the surface; 3 of its C are each bonded to 3 Ta of the surface; 1 of its O is bonded to 3 Ta of the surface; 1 of its O is bonded to 1 Ta of the surface; 1 of its O is bonded to 2 Ta of the surface.", "closest_bonds": ["adsorbate Ru (which had bonds to 7 C) to surface Ta (which had 3 N among its neighbours), 2.67 Å", "adsorbate C (which had bonds to 1 O and 1 Ru) to surface Ta (which had 3 N among its neighbours), 2.04 Å"], "energy_from_the_same_zero_eV": -7.83}, {"binding": "It is split into C8H10O2Ru (bonded to the surface's Ta) and CO (bonded to the surface's Ta). Within the adsorbate 2 Ru–C bonds opened.", "energy_from_the_same_zero_eV": -7.91}], "structure": {"about": "In Å, from the slab's nearest atom, with z along the outward normal.", "cell_ang": [[10.15, 0.0, 0.0], [-5.075, 8.79, 0.0], [0.0, 0.0, 30.0]], "adsorbate": ["Ru -1.65 3.05 2.21", "C -2.04 1.72 3.93", "C -0.95 2.59 4.30", "C 0.38 2.03 4.69", "C -1.19 3.99 4.19", "C -0.12 5.01 4.43", "C -2.49 4.38 3.75", "H -1.80 0.67 3.81", "H -3.05 1.94 4.25", "H 0.49 1.01 4.34", "H 1.22 2.62 4.31", "H 0.46 2.03 5.79", "H 0.86 4.68 4.10", "H -0.06 5.23 5.50", "H -0.36 5.94 3.92", "H -2.63 5.43 3.49", "H -3.38 3.90 4.14", "C -0.35 1.56 1.55", "O -0.04 0.44 2.09", "C -0.67 4.56 1.30", "O 0.76 4.57 1.30", "C -3.46 3.06 1.33", "O -4.19 4.32 1.31"], "nearest_atoms_of_the_slab": ["Ta 0.00 0.00 0.00", "Ta 0.04 2.92 -0.05", "Ta -5.15 3.00 -0.07", "Ta 0.03 6.06 -0.10", "Ta -2.43 4.54 -0.01", "Ta 2.50 4.51 -0.06", "Ta -2.55 1.55 0.00", "Ta -5.08 5.90 -0.05", "N -4.21 4.48 -1.49", "N 0.86 4.50 -1.52", "N 0.84 1.53 -1.51", "N -4.22 1.57 -1.51", "N -1.67 5.97 -1.53", "N -1.67 3.01 -1.49", "Ta 2.59 1.54 -0.08", "N -1.68 0.08 -1.52", "Ta 2.55 7.43 -0.10", "Ta -5.09 0.07 -0.09", "Ta -2.54 7.46 -0.09"]}}, "as_the_other_functionals_relaxed_it": {"rev-vdW-DF2": {"lattice_longer_by_percent": 0.3, "binding": "Its Ru is bonded to 1 Ta of the surface; 3 of its C are each bonded to 3 Ta of the surface; 1 of its O is bonded to 1 Ta of the surface; 2 of its O are each bonded to 3 Ta of the surface.", "bond_from_its_Ru_to_Ta_ang": 2.81}}, "orbital_levels_from_the_vacuum_eV": {"about": "An empty level within 1.2 eV of the vacuum is left out.", "r²SCAN+rVV10": {"free_adsorbate": {"highest_filled": -5.77, "lowest_empty": -1.55}}}, "runs_below": "They are those on the slab with its adsorbate, and any that ran out of memory. The references' had like inputs, and are left out with their warnings. The first steps were stopped after six on purpose, which the DFT code can call a failure.", "run_times": ["relaxations with a learned potential, and not DFT (107 atoms): 37 s on one shared H100.", "search for poses with the learned potential PET-MAD-S 1.6.0 and D3, 2 runs (107 atoms): 832 to 1,094 s each on 16 vCPUs (AMD EPYC, Intel Xeon).", "r²SCAN+rVV10 first steps from several poses in the DFT code, 4 runs (107 atoms): 522 to 3,139 s each on 8 vCPUs (AMD EPYC, Intel Xeon).", "r²SCAN+rVV10 relaxation, 3 runs (107 atoms): 301 to 1,558 s each on 8 vCPUs (AMD EPYC, Intel Xeon).", "r²SCAN+rVV10 single point (107 atoms): 4,103 s on 16 vCPUs (Intel Xeon).", "r²SCAN+rVV10 single point, 2 runs (107 atoms): 813 to 1,242 s each on 8 vCPUs (AMD EPYC, Intel Xeon).", "run in the DFT code that needed more memory: 762 s on 8 vCPUs (AMD EPYC).", "rev-vdW-DF2 relaxation (107 atoms): 442 s on 8 vCPUs (AMD EPYC).", "rev-vdW-DF2 single point (107 atoms): 343 s on 8 vCPUs (Intel Xeon).", "vdW-DF2 relaxation (107 atoms): 437 s on 8 vCPUs (AMD EPYC).", "vdW-DF2 single point (107 atoms): 923 s on 8 vCPUs (Intel Xeon)."]}